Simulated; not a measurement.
{"material": "amorphous Ge₂₂Sb₂₀S₃₉Se₁₉", "nominal_atomic_percent": {"Ge": 22.0, "S": 39.0, "Sb": 20.0, "Se": 19.0}, "how_its_cells_were_made": "A learned potential (a NEP) cooled 6 melts of about 100 atoms (starting temperature 1200 K) at 0.7 K/ps, under 0.3 GPa, and another, PET-MAD, annealed them. VASP, in r²SCAN+rVV10 without spin, then relaxed each glass's atoms and volume at 0 K. The melts were cooled under a load, which was chosen to bring six trial glasses near their measured densities. So fast a quench leaves more disorder than a real glass has, and the composition may really crystallise or unmix.", "cell": "Number 2 of 6. One cell's values scatter about the glass's.", "atoms_in_the_cell": {"Ge": 22, "S": 39, "Sb": 20, "Se": 19}, "structure": {"method": "A learned potential's quench, last relaxed in r²SCAN+rVV10 by our DFT code.", "cubic_cell_side_angstrom": 14.036, "positions_angstrom": {"Ge": [[1.24, 0.22, 0.36], [12.56, 3.12, 9.85], [12.27, 6.35, 3.35], [3.72, 3.49, 0.48], [4.05, 12.6, 1.16], [1.32, 4.34, 0.75], [13.82, 9.48, 7.55], [5.92, 8.35, 12.36], [7.48, 4.07, 2.86], [0.38, 11.69, 6.49], [4.22, 8.4, 8.74], [1.05, 6.6, 1.61], [6.0, 10.31, 5.17], [11.94, 9.67, 4.64], [11.85, 11.14, 0.23], [5.46, 1.67, 1.5], [3.31, 0.47, 8.41], [10.7, 14.03, 0.97], [4.84, 3.4, 4.72], [9.34, 5.08, 4.86], [2.1, 1.65, 5.8], [7.01, 2.16, 9.64]], "S": [[2.37, 12.78, 9.4], [5.53, 5.0, 3.33], [0.01, 4.44, 12.87], [11.07, 2.03, 0.17], [6.17, 13.4, 0.88], [6.63, 12.33, 4.42], [10.68, 3.67, 10.93], [8.17, 6.18, 6.4], [12.17, 12.35, 7.23], [7.4, 9.7, 6.86], [7.49, 2.84, 1.07], [11.3, 8.33, 2.92], [11.82, 2.03, 8.02], [13.77, 1.58, 10.99], [10.28, 7.04, 9.52], [9.46, 12.6, 9.45], [12.49, 13.02, 1.68], [2.75, 0.0, 2.23], [6.31, 7.98, 10.12], [10.16, 11.07, 4.42], [13.68, 9.12, 9.8], [8.83, 5.89, 2.83], [4.46, 10.57, 1.91], [3.55, 6.22, 9.46], [2.74, 1.78, 13.11], [8.26, 1.68, 7.85], [13.55, 11.37, 12.7], [0.37, 2.63, 1.9], [8.46, 3.07, 4.62], [3.72, 0.15, 6.24], [3.12, 7.4, 1.72], [0.38, 6.64, 3.77], [11.95, 5.23, 1.42], [1.54, 8.1, 7.2], [3.93, 10.67, 5.84], [7.78, 1.19, 11.58], [5.8, 11.41, 8.84], [3.09, 9.69, 10.64], [5.13, 3.77, 6.89]], "Sb": [[10.96, 6.78, 11.86], [6.88, 4.84, 9.62], [10.69, 13.29, 5.38], [7.18, 4.65, 12.53], [1.6, 3.19, 11.35], [2.67, 8.66, 5.05], [8.67, 8.35, 5.24], [8.28, 13.31, 7.37], [10.01, 0.41, 11.06], [13.94, 6.73, 11.6], [2.34, 9.69, 0.78], [9.69, 4.76, 8.85], [7.6, 10.2, 9.99], [3.21, 8.1, 12.55], [7.7, 11.84, 2.27], [11.99, 2.93, 2.29], [3.1, 5.33, 7.21], [13.63, 0.37, 7.85], [4.37, 11.97, 10.81], [12.2, 10.83, 10.75]], "Se": [[4.5, 6.99, 5.8], [13.97, 10.77, 4.25], [4.91, 1.02, 10.05], [1.84, 2.38, 8.1], [13.82, 7.99, 0.18], [7.63, 7.09, 13.38], [6.69, 10.65, 12.45], [11.78, 8.51, 6.68], [5.7, 1.36, 3.96], [11.67, 5.07, 5.25], [9.03, 0.05, 2.7], [13.84, 5.01, 9.33], [2.5, 3.42, 4.32], [6.66, 8.68, 3.6], [2.69, 12.27, 13.31], [10.47, 9.34, 12.03], [4.58, 4.76, 12.57], [9.8, 12.71, 13.18], [14.02, 0.79, 5.26]]}}, "density": {"method": "The volume that VASP's r²SCAN+rVV10 gave after the learned potential's quench.", "known_error": "It was about 4% under the measured density in 32 chalcogenide glasses and films.", "g_per_cm3": 4.07}, "thermal_conductivity": {"method": "Calculated by the harmonic theory of Allen and Feldman, in r²SCAN+rVV10 without spin, by our plane-wave PAW DFT code. That relaxed the cell's atoms again at its volume, to 0.003 eV/Å, and found its force constants by perturbation theory, at 300 eV and Γ. They were interpolated to 4×4×4 wavevectors, with the long-ranged forces of the Born charges. A mode's diffusivity sums its couplings to the others by the heat flux, and we gave that sum's delta function a Gaussian's standard deviation of 0.47 meV, which is four spacings of the lower half of the modes. The modes have Bose–Einstein statistics, and the structure is frozen at every temperature. Anharmonicity, the long free paths of sound waves, any electrons' heat and a film's interfaces are left out.", "known_error": "It usually reads low, and it failed its check on changes. For about 35 chalcogenide glasses and films at room temperature, it gave a median of about 0.75 of the measured value, and 0.6 to 1.15 for eight in ten. Most bulk selenides read about 0.7, as did Ge₂Sb₂Te₅, the best-measured film, while one laboratory's films and two Te-rich glasses mostly read high. It followed the changes among bulk Ge–Ga–Se glasses, but among like tellurides it did worse than assuming none. Other temperatures are unchecked, and many such glasses soften or crystallise below 600 K.", "at_300_k_w_per_m_k": 0.187, "along_x_y_and_z_at_300_k_w_per_m_k": [0.192, 0.222, 0.147], "by_temperature_w_per_m_k": {"100 K": 0.158, "150 K": 0.173, "200 K": 0.181, "250 K": 0.185, "300 K": 0.187, "400 K": 0.19, "500 K": 0.191, "600 K": 0.192}}, "dielectric_response": {"method": "Perturbation theory in r²SCAN+rVV10 by our DFT code, on one shifted k-point, with the ions' part from the harmonic modes at Γ. One soft mode can dominate that part in a cell.", "known_error": "These weren't checked against measurements, and defect levels in a quenched cell's gap can inflate them. In 99 chalcogenide cells the electronic constant was a median 6% above that of a method in VASP, and the static one 9%. In this cell, the program warned that the k-points may be too few for this response.", "electronic_dielectric_constant": 8.3, "static_dielectric_constant": 15.6, "mean_born_charges_e": {"Ge": 2.43, "S": -1.87, "Sb": 2.57, "Se": -1.7}}, "run_times": ["r²SCAN+rVV10 relaxation, perturbation theory with a field and Allen–Feldman sums in our DFT code (100 atoms): 641 s on 16 vCPUs (AMD EPYC)."]}